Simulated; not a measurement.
{"formula": "LiSrB3S6", "space_group": "Cc", "property": "Bader charges", "method": {"name": "r²SCAN, with Bader's analysis of the density", "program": "our DFT code", "known_error": "In our tests on over 100 crystals, our DFT code's and VASP's mean charges of an element differed by 0.01 e in the median, and by about 0.3 e at most, in perchlorates, where our DFT code's match a calculation with all the electrons."}, "notes": ["Sites are numbered by element in the order of the structure's list, and are given only where an element's atoms differ by 0.05 e or more.", "A Bader charge is not an oxidation state: in a salt it's usually smaller, and in an alloy it also counts how the atoms share the space.", "Our own script averages the atoms' charges, and gives any maximum of the density on a bond between two like atoms of a non-metal or metalloid to those atoms.", "The remaining notes are on the crystal's structure and ground state.", "The gap in r²SCAN is typically 20 to 30% too narrow, by our tests."], "structure": {"cell": {"a": 15.004, "b": 8.747, "c": 7.938, "beta": 116.83}, "sites": [["Li", "4a", 0, 0.1065, 0], ["Sr", "4a", 0.1612, 0.3802, 0.4601], ["B", "4a", 0.2007, 0.0387, 0.8903], ["B", "4a", 0.3268, 0.3201, 0.9063], ["B", "4a", 0.4226, 0.0068, 0.9948], ["S", "4a", 0.0296, 0.392, 0.0381], ["S", "4a", 0.0872, 0.0488, 0.3564], ["S", "4a", 0.2043, 0.246, 0.8622], ["S", "4a", 0.3058, 0.0892, 0.4465], ["S", "4a", 0.3235, 0.4839, 0.343], ["S", "4a", 0.4422, 0.212, -0.0025]], "relaxed_in": "r²SCAN", "starting_structure": "a measured one from the Crystallography Open Database"}, "values": {"mean_charges_e": {"Li": 0.9, "Sr": 1.59, "B": 1.78, "S": -1.31}, "charges_of_unlike_sites_e": {"S1": -1.35, "S2": -1.35, "S3": -1.29, "S4": -1.27, "S5": -1.32, "S6": -1.25}, "mean_basin_volumes_Å3": {"Li": 4.0, "Sr": 19.5, "B": 4.3, "S": 32.6}}, "ground_state": {"method": "r²SCAN", "program": "our DFT code", "energy_above_hull_meV_per_atom": 0, "magnetic_order": "none"}, "run_times": {"this_property": ["Our DFT code, r²SCAN single point with Bader charges (22 atoms, 105 k-points): 19 s on 16 vCPUs (AMD EPYC)."]}}